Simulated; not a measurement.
{"formula": "YAgSe2", "space_group": "P2_12_12_1", "property": "point defect", "of": {"defect": "F on Se's site", "site": ["Se", "4a", 0.2349, 0.991, 0.5258]}, "method": {"name": "r²SCAN supercell at one k-point, searched from several starting structures in PBEsol, corrected for its size, and set against HSE06's band edges", "program": "VASP 6.6.1, with our DFT code for the band edges and the permittivity, and pydefect 0.10.1 for the correction"}, "notes": ["F₂ is taken as no richer than at 1000 K and 1 bar, and all else is at 0 K.", "Only the nearest neighbours are listed, so longer bonds may be left out.", "The remaining notes are on the crystal's structure and ground state.", "A real form can lie above another if it is made at high pressure or temperature. DFT can also misrank two forms, as r²SCAN puts rutile above anatase, and hcp Co above bcc.", "r²SCAN puts Cu's and Ag's filled d levels too high, so such a compound's gap is typically 0.6 to 1.1 eV too narrow, and can close."], "caution": "Some of these results are doubtful; see the notes after them.", "values": {"host_band_gap_eV": 2.06, "stable_charges": [1, -1], "transition_levels": [{"charges": "+1/-1", "above_valence_band_eV": 1.2, "below_conduction_band_eV": 0.85}], "formation_energy_with_fermi_level_at_valence_band_top_eV": {"+1": 0.66, "0": 2.19, "-1": 3.06, "-2": 5.17}, "formation_energy_with_fermi_level_in_mid_gap_eV": 1.69, "growth_for_these_energies": {"favours_the_defect": "most", "chemical_potentials_from_elements_at_0_K_eV": {"F": -4.35, "Se": -0.41}, "in_equilibrium_with": ["elemental Ag", "solid Y₂Se₃ from the Materials Project", "solid YF₃ from the Materials Project"]}, "capture_of_a_carrier": {"charge_before": 0, "captures": "electron", "zero_phonon_line_eV": 1.18, "relaxation_energy_eV": 0.42, "mean_phonon_energy_meV": 18, "huang_rhys_factor": 23.2, "classical_barrier_to_nonradiative_capture_eV": 0.34, "emission_peak_if_radiative_eV": 0.76, "emission_width_at_300_K_eV": 0.35}}, "structure": {"cell": {"a": 4.243, "b": 6.821, "c": 13.787}, "sites": [["Ag", "4a", 0.005, 0.2051, 0.3743], ["Y", "4a", 0.2302, 0.7055, 0.3725], ["Se", "4a", 0.2305, 0.5905, 0.7262], ["Se", "4a", 0.2349, 0.991, 0.5258]], "relaxed_in": "r²SCAN", "starting_structure": "a calculated one from the Materials Project"}, "ground_state": {"method": "r²SCAN", "program": "our DFT code", "energy_above_hull_meV_per_atom": 10, "magnetic_order": "none"}, "notes_on_the_results": {"notes": ["Charges from +1 to −3 were calculated, in a supercell of 64 atoms whose images lie 10.9 Å apart. There, at one mean-value k-point, away from Γ, VASP relaxed 21 defect structures with PBEsol, and then, with r²SCAN, the best at each charge that the defect held. A relaxation stops, often at its first step in the second functional, once it is predicted to gain under 4 meV more in the first or 8 meV in the second, and that gain is counted. One that runs out of steps may have up to 50 meV left. The size correction (after Kumagai and Oba) uses a static permittivity of 14.6 to 17.3 by axis. Of two sites it is on the one that is lowest at a charge of +1, by 0.03 eV in PBEsol. Its other charges were started only there, and on another site its levels may differ.", "Aligned by the mean electrostatic potential, HSE06's valence-band top lies 0.33 eV below r²SCAN's, and its conduction-band bottom 0.16 eV above r²SCAN's, whose gap is 1.57 eV with the supercell's settings. Unless it is said below, a deep level stays put while those edges move, so its depth changes by that edge's shift.", "The level (+1/−1) takes more than one electron at once (negative U), and there the charge 0 lies 0.33 eV higher.", "At a charge of +1, it has 3 Y at 2.38 to 2.46 Å, where Se had 2 Ag at 2.73 Å and 3 Y at 2.86 to 2.89 Å (of which 2 Ag are now 4.30 to 4.35 Å away), and lies 1.0 Å off the site, and 2 Ag atoms have moved 1.0 to 1.1 Å away from the defect's site. At a charge of −1, it has 3 Y at 2.30 to 2.39 Å, where Se had 2 Ag at 2.73 Å and 3 Y at 2.86 to 2.89 Å (of which 2 Ag are now 3.29 to 3.35 Å away), and lies 1.4 Å off the site, and one Ag atom has moved 1.8 Å towards the defect's site.", "At a charge of 0 the defect can capture an electron from the conduction-band bottom, which frees 1.18 eV. The atoms then move, by 4.9 amu^½ Å in mass-weighted distance, and give 0.42 eV to phonons, so the emission peaks at 0.76 eV. Of that relaxation, 0.11 eV is the correction for the cell's size, mostly for the ions' polarisation beyond it. The motion and its forces are only those within the cell. By the forces that set off that motion, the phonons' mean energy is 18 meV, and so the Huang–Rhys factor is 23. That makes the band 0.21 eV wide at half its height in the cold, and 0.35 eV at 300 K. The two states' parabolas cross 0.34 eV up, which is the classical barrier to capture without light. Any error in HSE06's gap passes into these energies. This capture is at the level (0/−1), 0.88 eV above the valence-band top and 1.18 eV below the conduction-band bottom. That isn't among the levels above, since the state at a charge of 0 misses being stable by 0.33 eV where it comes nearest. In that state, with one unpaired electron and 55% of the atoms' spin on four Ag and two Se, it has 3 Y at 2.35 to 2.43 Å, where Se had 2 Ag at 2.73 Å and 3 Y at 2.86 to 2.89 Å (of which 2 Ag are now 3.26 to 3.35 Å away), and lies 1.2 Å off the site, and one Ag atom has moved 1.6 Å towards the defect's site. Stiff modes rule the phonons' mean energy, so the Huang–Rhys factor is a lower bound. In our tests in GaN, this method's emission peaks were 0.15 to 0.9 eV too low.", "These numbers aren't settled, and are only for information. With the Fermi level at the valence-band top, the formation energy came out at 7.42 eV at a charge of −3.", "The remaining notes are on the crystal's structure and ground state.", "The crystal lies 10 meV per atom above another structure of this formula, one built by analogy with a form of YAgTe₂, in space group P-42_1m."], "on_the_method": {"known_error": "Twenty donors' levels were 0.15 eV from measured ones on average, but the seven deeper than 0.1 eV were 0.4 off and the worst 1.4; formation energies were 0.5 eV off for Schottky and Frenkel pairs, nearly all in halides, and a like calculation of neutral oxygen vacancies was 0.8 eV off."}}, "run_times": {"this_property": ["Our DFT code, r²SCAN single point (16 atoms, 24 k-points): 18 s on 4 vCPUs (AMD EPYC).", "Our DFT code, HSE06 single point with band energies (16 atoms, 24 k-points, bands at 2 k-points): 3.4 min on 16 vCPUs (AMD EPYC).", "Our DFT code, r²SCAN single point with band energies (16 atoms, 64 k-points, bands at 4 k-points): 32 s on 4 vCPUs (AMD EPYC).", "Our DFT code, r²SCAN DFPT Γ-point phonons, permittivity and Born charges with their ground state (16 atoms, 48 k-points, further k-points of its own for the field's response): 3.0 min on 16 vCPUs (AMD EPYC).", "pydefect, finite-size charge corrections, 24 runs: 2 to 3 s each on 4 vCPUs (AMD EPYC), summing to 61 s.", "Its runs, timed or not, include those on the perfect crystal, and any on an element, but not those behind its hull of competing phases."]}}